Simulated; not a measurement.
{"formula": "C7H7CuINO2", "space_group": "P2_1/c", "property": "spin–orbit splittings at the band edges", "method": {"name": "r²SCAN with spin–orbit coupling", "program": "dft", "known_error": "In our tests on 11 semiconductors with no atom heavier than tellurium, r²SCAN's split-off energies were typically 5% under the measured ones (in Carrier and Wei, arXiv:cond-mat/0403409), while its gaps are usually too narrow, and its spin splittings have had only one test against measurement (Sakano et al., arXiv:1205.3005)."}, "notes": ["The bands, and so the gap, were made self-consistent with spin–orbit coupling, with no atom moved.", "The crystal has an inversion, which with time reversal keeps every level twofold, so no band's spins are split.", "The remaining notes are on the crystal's structure and ground state.", "r²SCAN binds monovalent Cu in halides too weakly against divalent Cu and the metal, by 0.3 to 0.5 eV for each Cu atom in our tests against measurement. So it makes the real CuCl, CuBr and CuI unstable, and halides with less Cu too stable.", "r²SCAN+rVV10 puts Cu's and Ag's filled d levels too high, so such a compound's gap is typically 0.6 to 1.1 eV too narrow, and can close."], "structure": {"cell": {"a": 4.029, "b": 13.559, "c": 15.561, "beta": 88.7}, "sites": [["N", "4e", 0.0357, 0.1507, 0.3696], ["H", "4e", 0.0274, 0.7239, 0.015], ["H", "4e", 0.0472, 0.5061, 0.267], ["H", "4e", 0.225, 0.7269, 0.3235], ["H", "4e", 0.3576, 0.0437, 0.257], ["H", "4e", 0.1587, 0.0915, 0.1644], ["H", "4e", 0.3397, 0.5481, 0.4553], ["H", "4e", 0.4502, 0.6352, 0.7338], ["Cu", "4e", 0.1644, 0.0289, 0.432], ["C", "4e", 0.0137, 0.652, 0.2163], ["C", "4e", 0.0769, 0.7268, 0.0831], ["C", "4e", 0.1228, 0.0692, 0.2313], ["C", "4e", 0.1888, 0.7284, 0.2547], ["C", "4e", 0.25, 0.6947, 0.6176], ["C", "4e", 0.3118, 0.6949, 0.7053], ["C", "4e", 0.3662, 0.6115, 0.5641], ["O", "4e", 0.2566, 0.6101, 0.4853], ["O", "4e", 0.4485, 0.0478, 0.9067], ["I", "4e", 0.3343, 0.0919, 0.5907]], "relaxed_in": "r²SCAN+rVV10", "starting_structure": "a measured one from the Crystallography Open Database"}, "values": {"r²SCAN_gap_without_the_coupling_eV": 1.03, "r²SCAN_gap_with_the_coupling_eV": 1.0, "valence_top_at": "Γ", "conduction_bottom_at": "Γ", "valence_spin_splitting_meV": 0, "valence_spin_splitting_coefficient_α_eV_Å": 0, "conduction_spin_splitting_meV": 0, "conduction_spin_splitting_coefficient_α_eV_Å": 0}, "ground_state": {"method": "r²SCAN+rVV10", "program": "dft", "energy_above_hull_meV_per_atom": 176, "magnetic_order": "none"}, "notes_on_the_results": {"notes": ["Without the coupling, neither edge is a threefold level that lies clear of the other bands, so no split-off energy is given.", "The remaining notes are on the crystal's structure and ground state.", "Its volume ends 6% smaller than in the measured structure from which it began. The calculation leaves out thermal and zero-point expansion."]}, "run_times": {"this_property": ["r²SCAN single point, 2 runs (76 atoms): 12 s (12 k-points) and 21 s (48 k-points) on 16 vCPUs (AMD EPYC).", "r²SCAN single point with band energies, 2 runs (76 atoms, 12 k-points): 17 s (bands at 11 k-points) and 23 s (bands at 28 k-points) on 16 vCPUs (AMD EPYC).", "r²SCAN+SOC single point with band energies (76 atoms, 12 k-points, with a search for the band edges over many further k-points): 39 s on 16 vCPUs (AMD EPYC).", "Together these used 30 vCPU-minutes."]}}